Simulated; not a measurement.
{"step": "CH2NH2* → CH2NH* + H*", "face": "Pt(111)", "about": "Part of a network of reactions for the thermal atomic layer deposition of Pt on itself. The slab was cut from the crystal at rev-vdW-DF2's lattice (a = 3.954 Å), and is 6.8 Å thick, with its lowest 50% of atoms held. In rev-vdW-DF2's tests of this slab with Cl, CO and an adatom, a finer k-mesh than the energies' moved an energy of adsorption by up to 0.02 eV (1.5%), a wider cell (where the site was the same) by 0.03 eV (1.7%), and more held layers by 0.04 eV (2.7%), where the percentages are of those energies' mean size.", "method": "Plane-wave PAW DFT in our DFT code. rev-vdW-DF2 made the structures and vibrations, from starts that learned potentials proposed, and r²SCAN+rVV10, optB88-vdW and RPBE are single points on those structures. optB88-vdW is close kin to rev-vdW-DF2, so their agreement shows little, and RPBE has no dispersion, so it binds large fragments too weakly. A star marks what is adsorbed. Each fragment is alone in its cell on a clean face, where a film that grows is crowded and rough. Energies are electronic, with no zero-point energy unless they say so. The slab is Pt76, with its lowest 38 atoms held, in a cell of 1.29 nm² by 22.5 Å, with a dipole correction. Its k-mesh is 2×2 shifted for structures and 3×3 shifted for energies, which are extrapolated from a Gaussian smearing of 0.2 eV. Each energy had a search for lower electronic states. rev-vdW-DF2's also tested for a magnet, and the other methods have spin only where it found one. Wavenumbers are with the slab held still, so by the reduced mass the stretch of a bond to one of its atoms is too low, by up to about half where that atom is much the lighter. Reactants and products are each at their lowest found, and apart, from runs that aren't among those timed here. Atoms count as bonded within 1.22 times the sum of their covalent radii plus 0.1 Å, and hollows of different stacking aren't told apart.", "search": "The learned potential PET-MAD began 18 scans and 40 guesses with the bonds half made, and refined the lowest, which it also tried at 24 other places. Another learned potential climbed from 32 copies of the lowest tops. DFT tried 3 of the lowest paths, and a lower one may exist. Moves between sites and conformers are taken to be faster than the step. One calculator jumped between all these structures, which is the likely cause of any warning on its trajectory's energy.", "known_errors": ["Against 15 barriers of small molecules on Ru, Rh, Ir and NiAl, derived from measurements (three are those of functionals that match molecular beams, one of them RPBE), the mean absolute error was 0.41 eV (46% of the mean size) in rev-vdW-DF2, 0.50 (55%) in r²SCAN+rVV10, 0.35 (39%) in optB88-vdW and 0.16 (18%) in RPBE. On average rev-vdW-DF2 put the 7 from the gas 0.56 eV (77%) too low, the 5 splittings on the surface 0.29 eV (31%) too low and the 3 recombinations 0.28 eV (22%) too high. In rev-vdW-DF2, 29 differences between them of over 0.2 eV (0.87 on average) were 58% off, and 86% had the right sign. So rev-vdW-DF2 missed our pass mark (0.2 eV and 25%, with differences under 50% off and 85% right in sign). RPBE met it. Trends between faces are barely tested. No measured case had a halogen, a precursor or a large ligand, or was on Mo or a silicide.", "A random 162 steps were searched again on PET-MAD alone, about three times as hard and from another seed. In rev-vdW-DF2 its top was over 0.1 eV lower (about 14% of a typical barrier) in 24, and that much higher in 11. Only 10 of the lower ones were converged saddles that lead to the products, and those were at most 0.5 eV lower.", "As a test of the program alone, VASP made r²SCAN+rVV10 single points on the same structures for 1099 steps of smaller fragments without spin. Its barriers differed from our DFT code's by a mean 0.004 eV (0.6% of their mean size), and by at most 0.03."], "outcome": "The top is a saddle that was converged on DFT's forces, with a negative curvature along its mode. DFT relaxations from its two sides gave the structures before and after it. Those could stop at 0.05 eV/Å, so either may be a shelf and no true minimum.", "top_above_the_reactants_eV": {"rev-vdW-DF2": 1.27, "r²SCAN+rVV10": 1.33, "optB88-vdW": 1.3, "RPBE": 1.32, "range": "0.06 eV, 5% of their mean size (0.06 eV without RPBE)"}, "reaction_energy_eV": {"rev-vdW-DF2": 0.39, "r²SCAN+rVV10": 0.26, "optB88-vdW": 0.48, "RPBE": 0.56, "range": "0.30 eV, 71% of their mean size (0.22 eV without RPBE)", "signs": "agree"}, "rates": {"about": "By transition-state theory, at kT/h over the highest in free energy of the top and the two sides, with no tunnelling, diffusion or count of equivalent paths. Where two fragments meet, a constant is per site, and is to be multiplied by both coverages. The adsorbate's atoms vibrate harmonically on a rigid slab, with imaginary modes and those under 50 cm⁻¹ raised to that, which understates the entropy of what is loosely bound.", "°C": [200, 300, 400], "forward": {"rev-vdW-DF2_zero_point_change_to_the_top_eV": -0.22, "rev-vdW-DF2_prefactor_over_the_top_at_300_°C_per_s": "5.4e+12", "log10_rate_constant_per_s": {"rev-vdW-DF2": [1.5, 3.5, 4.9], "r²SCAN+rVV10": [0.9, 3.0, 4.5], "optB88-vdW": [1.2, 3.3, 4.8], "RPBE": [0.9, 3.1, 4.6], "range": [0.6, 0.5, 0.4], "range_without_RPBE": [0.6, 0.5, 0.4]}}, "backward": {"rev-vdW-DF2_zero_point_change_to_the_top_eV": -0.02, "rev-vdW-DF2_prefactor_over_the_top_at_300_°C_per_s": "1.6e+13", "log10_rate_constant_per_s": {"rev-vdW-DF2": [3.9, 5.6, 6.8], "r²SCAN+rVV10": [2.0, 4.0, 5.4], "optB88-vdW": [4.7, 6.2, 7.3], "RPBE": [5.3, 6.7, 7.7], "range": [3.3, 2.7, 2.3], "range_without_RPBE": [2.7, 2.2, 1.9]}}}, "in_rev-vdW-DF2": {"apart": {"CH2NH2*": "C to 1 Pt; N to 1 Pt", "CH2NH*": "C to 1 Pt; N to 2 Pt", "H*": "H to 3 Pt"}, "along_the_path": {"before": {"eV_against_the_top_on_the_structures_mesh": -1.28, "parting_N4–H6_Å": 1.02, "bonded": "C to 1 Pt; N to 1 Pt"}, "top": {"eV_against_the_top_on_the_structures_mesh": 0.0, "parting_N4–H6_Å": 1.69, "bonded": "C to 1 Pt; N to 1 Pt; H to 1 Pt"}, "after": {"eV_against_the_top_on_the_structures_mesh": -0.46, "parting_N4–H6_Å": 3.25, "bonded": "C to 1 Pt; N to 1 Pt; H to 1 Pt"}}, "at_the_top": {"bonds_to_the_slab_Å": {"C1–Pt(s)": [2.09], "N4–Pt(s)": [2.07], "H6–Pt(s)": [1.64]}, "own_bonds_Å": {"C1–H2": 1.1, "C1–H3": 1.1, "C1–N4": 1.43, "N4–H5": 1.03}, "bader_charge_e": 0.04, "bader_charges_e": {"C1": 0.28, "H2": 0.06, "H3": 0.04, "N4": -0.89, "H5": 0.38, "H6": 0.17}, "work_function_eV": {"clean": 5.95, "with_it": 5.41}, "d_band_centre_of_the_bonded_atoms_when_clean_eV": -2.18, "largest_move_of_a_slab_atom_Å": 0.14, "wavenumbers_cm-1": "626i 160 210 324 409 538 651 686 753 983 1042 1103 1201 1403 1535 2920 2996 3328", "structure_Å": "C1 0.00 0.00 2.10; H2 -0.87 0.53 2.52; H3 0.95 0.30 2.57; N4 -0.21 -1.41 2.04; H5 0.40 -1.95 2.67; H6 -1.82 -1.42 1.54; Pt(s) -0.09 0.67 0.12; Pt(s) 0.18 -2.09 0.12; Pt(s) -2.44 -1.04 0.07"}}, "run_times": ["a search for a fragment's poses with the learned potential PET-MAD (82 atoms): 133 s on 16 vCPUs (AMD EPYC).", "a search for a step's saddles with the learned potential PET-MAD (82 atoms): 895 s on 16 vCPUs (AMD EPYC).", "rev-vdW-DF2 search for a saddle and its ends in our DFT code, with the learned potential PET-MAD choosing the steps (82 atoms): 1,088 s on 16 vCPUs (AMD EPYC).", "rev-vdW-DF2 relaxation of a slab in our DFT code (76 atoms): 85 s on 16 vCPUs (Intel Xeon).", "rev-vdW-DF2 single point on a slab in our DFT code, with a search for lower electronic states, 3 runs (76 to 82 atoms): 46 to 819 s each on 16 vCPUs (AMD EPYC, Intel Xeon).", "r²SCAN+rVV10 single point on a slab in our DFT code, with a search for lower electronic states, 2 runs (76 to 82 atoms): 208 to 472 s each on 16 vCPUs (AMD EPYC, Intel Xeon).", "optB88-vdW single point on a slab in our DFT code, with a search for lower electronic states, 2 runs (76 to 82 atoms): 71 to 181 s each on 16 vCPUs (AMD EPYC, Intel Xeon).", "RPBE single point on a slab in our DFT code, with a search for lower electronic states, 2 runs (76 to 82 atoms): 63 to 78 s each on 16 vCPUs (AMD EPYC).", "searches for saddles and their ends with a learned potential, and not DFT (82 atoms): 11 s on one shared H100.", "rev-vdW-DF2 force constants of an adsorbate by finite differences in our DFT code (82 atoms): 896 s on 16 vCPUs (AMD EPYC)."]}